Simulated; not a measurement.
{"formula": "Sr2LaTaO6", "space_group": "P2_1/c", "property": "Bader charges", "method": {"name": "r²SCAN, with Bader's analysis of the density", "program": "our DFT code", "known_error": "In our tests on over 100 crystals, our DFT code's and VASP's mean charges of an element differed by 0.01 e in the median, and by about 0.3 e at most, in perchlorates, where our DFT code's match a calculation with all the electrons."}, "notes": ["A Bader charge is not an oxidation state: in a salt it's usually smaller, and in an alloy it also counts how the atoms share the space.", "Our own script averages the atoms' charges, and gives any maximum of the density on a bond between two like atoms of a non-metal or metalloid to those atoms.", "The values leave out spin–orbit coupling.", "The remaining notes are on the crystal's structure and ground state.", "In a wide-gap oxide of Ti, V, Nb, Ta, Mo or W, the gap in r²SCAN is typically 0 to 15% below the measured edge of absorption, by our tests."], "values": {"mean_charges_e": {"Sr": 1.62, "La": 2.11, "Ta": 3.01, "O": -1.39}, "mean_basin_volumes_Å3": {"Sr": 16.9, "La": 18.2, "Ta": 9.0, "O": 14.9}}, "structure": {"cell": {"a": 5.889, "b": 6.069, "c": 10.254, "beta": 124.73}, "sites": [["Sr", "4e", 0.2606, 0.0467, 0.7475], ["La", "2a", 0, 0, 0], ["Ta", "2d", 0.5, 0, 0.5], ["O", "4e", 0.1748, 0.0415, 0.2751], ["O", "4e", 0.2741, 0.6826, 0.048], ["O", "4e", 0.3829, 0.2286, 0.0601]], "relaxed_in": "r²SCAN", "starting_structure": "a calculated one from the Alexandria database"}, "ground_state": {"method": "r²SCAN", "program": "our DFT code", "energy_above_hull_meV_per_atom": 5, "magnetic_order": "none"}, "run_times": {"this_property": ["Our DFT code, r²SCAN single point with Bader charges (20 atoms, 140 k-points): 13 s on 16 vCPUs (AMD EPYC)."]}}